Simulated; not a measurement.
{"formula": "AcAgOSe", "space_group": "P4/nmm", "property": "effective masses", "method": {"name": "r²SCAN without spin–orbit coupling or phonons, as the bare bands' conductivity masses, averaged over each edge's carriers at 300 K", "program": "The DFT code and BoltzTraP2 26.3.1", "known_error": "In our tests against HSE06 with spin–orbit coupling, r²SCAN's mean masses were 8% off for the electrons of 12 semiconductors and 13% off for the holes of nine, which were mostly too light."}, "notes": ["A carrier's mass is the harmonic mean over directions.", "The distance to the next band is the least at one k-point, among the states within 0.1 eV of the edge.", "Spin–orbit coupling on its heavy atoms can change the masses markedly.", "The remaining notes are on the crystal's structure and ground state.", "r²SCAN puts Cu's and Ag's filled d levels too high, so such a compound's gap is typically 0.6 to 1.1 eV too narrow, and can close.", "With spin–orbit coupling a gap in r²SCAN is usually too narrow, so it needn't be nearer the real one than the gap without."], "structure": {"origin_choice": 2, "cell": {"a": 4.242, "c": 9.51}, "sites": [["Ag", "2a", 0.75, 0.25, 0], ["Ac", "2c", 0.25, 0.25, 0.3657], ["O", "2b", 0.75, 0.25, 0.5], ["Se", "2c", 0.25, 0.25, 0.8123]], "relaxed_in": "r²SCAN", "starting_structure": "a calculated one from the Alexandria database"}, "values": {"electron_mass_mₑ": 0.24, "electron_masses_by_direction_mₑ": {"in the ab plane": 0.23, "along c": 0.29}, "electron_density_of_states_mass_mₑ": 0.23, "effective_density_of_conduction_states_at_300_K_per_cm3": 2.8e+18, "conduction_bottom_at": "Γ", "distance_to_the_next_conduction_band_eV": 1.64, "hole_mass_mₑ": 0.72, "hole_masses_by_direction_mₑ": {"in the ab plane": 0.56, "along c": 1.7}, "hole_density_of_states_mass_mₑ": 1.5, "effective_density_of_valence_states_at_300_K_per_cm3": 4.7e+19, "valence_top_at": "Γ", "distance_to_the_next_valence_band_eV": 0.0}, "ground_state": {"method": "r²SCAN", "program": "dft", "energy_above_hull_meV_per_atom": 0, "magnetic_order": "none"}, "notes_on_the_results": {"notes": ["Two bands meet at the valence top, to within 5 meV."]}, "run_times": {"this_property": ["r²SCAN single point with band energies, 3 runs (8 atoms, 64 k-points): from 12 s (bands at 40 k-points) to 37 s (bands at 153 k-points) on 4 vCPUs, summing to 65 s.", "r²SCAN single point with band energies, 3 runs (8 atoms, 64 k-points): from 11 s (bands at 201 k-points) to 14 s (bands at 320 k-points) on 16 vCPUs (AMD EPYC), summing to 36 s.", "BoltzTraP2, band interpolation and Boltzmann transport (8 atoms, 3 bands, 450 irreducible k-points): 14 s on 4 vCPUs (Intel Xeon).", "Together these used 15 vCPU-minutes."]}}